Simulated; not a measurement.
{"formula": "LaYIn4", "space_group": "F-43m", "property": "electric field gradients and quadrupole couplings", "method": {"name": "r²SCAN", "program": "dft", "known_error": "In our tests on 74 crystals, 83 quadrupole couplings of various elements lay typically 10% from the measured ones, and within 25% four times in five, though small ones can be far off."}, "notes": ["The gradients are for atoms at rest. Vzz is the tensor's principal value of largest size. A coupling is the size of eQVzz/h, for the isotope's tabulated quadrupole moment Q (Stone, IAEA, INDC(NDS)-0833, 2021).", "Spin–orbit coupling is left out, which can move the gradients at and beside In. In our tests it moved some heavy elements' by next to nothing, and Bi's in Bi₂Se₃ by over half."], "structure": {"cell": {"a": 8.573}, "sites": [["La", "4a", 0, 0, 0], ["Y", "4c", 0.25, 0.25, 0.25], ["In", "16e", 0.6249, 0.6249, 0.6249]], "relaxed_in": "r²SCAN", "starting_structure": "a calculated one from the Alexandria database"}, "values": {"sites": {"La": {"Vzz_1e21_V_per_m2": 0.0}, "Y": {"Vzz_1e21_V_per_m2": 0.0}, "In": {"Vzz_1e21_V_per_m2": 8.56, "asymmetry": 0.0, "Vzz_axis": "along ⟨111⟩", "isotope": "115In", "quadrupole_coupling_size_MHz": 160, "highest_NQR_line_MHz": 26.6}}}, "ground_state": {"method": "r²SCAN", "program": "dft", "energy_above_hull_meV_per_atom": 89, "magnetic_order": "none"}, "notes_on_the_results": {"notes": ["Among the atoms of In, Vzz lies along 4 different directions.", "By Löwdin's projections, In's p orbital along the axis of Vzz holds 0.61 electrons, and the two across it 0.80 each on average. These counts move charge from anions to cations, so they compare only between sites with like neighbours, and to about 0.03 electron. In our tests an imbalance of under 0.2 electron followed the gradient poorly."]}, "run_times": {"this_property": ["r²SCAN single point with electric field gradients, 2 runs (6 atoms): 14 s (11×11×11 k-mesh) and 22 s (14×14×14 k-mesh) on 4 vCPUs (Intel Xeon).", "r²SCAN single point (6 atoms, 8×8×8 k-mesh): 9 s on 4 vCPUs (Intel Xeon).", "Together these used 3.0 vCPU-minutes."]}}